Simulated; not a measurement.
{"formula": "VMnAl", "space_group": "P4/nmm", "property": "magnetic ground state among collinear orders", "method": {"name": "r²SCAN", "program": "our DFT code", "known_error": "On metals of V to Ni other than oxides and halides in our tests, it told rightly whether a magnet has a net moment or is an antiferromagnet in 82 of 96, made strong magnets' net moments 14% too large on average, and gave moments to 13 of 22 that have no magnetic order. Its competing phases and elements may have used any of our builds. Put on one zero, their energies agreed within 0.13 meV per atom in nine of ten, but about one magnetic run in fifty ended in another state."}, "notes": ["The moments are spins alone, and a site's is that within a sphere whose radius is about 0.4 of its atom's shortest bond.", "Plain r²SCAN's moments in the antiferromagnetic metals that we tested were about right where the measured ones are large, but 1 to 2 μB too high where those are about 2 μB or less. Plain r²SCAN also gives moments, small or large, to many metals that have no magnetic order.", "r²SCAN's large moments on V made several metals' volumes over 5% too large in our tests."], "caution": "Some of these results are doubtful; see the notes after them.", "values": {"magnetic_order": "antiferromagnetic", "kind_of_order_is_decided_in_this_method": true, "net_moment_μB_per_formula_unit": 0.0, "site_moments_μB": {"V": [1.58, -1.58], "Mn": [2.93, -2.93], "Al": [0.05, -0.05]}, "list_of_orders": [{"order": "the ground state's order (spins opposed in all of the Mn–V pairs at 2.56 Å, all of the V–V pairs at 2.69 Å, none of the Mn–Mn pairs at 3.10 Å and all at 5.01 Å)", "energy_meV_per_magnetic_atom": -159}, {"order": "spins opposed in all of the Mn–V pairs at 2.56 Å, none of the V–V pairs at 2.69 Å, none of the Mn–Mn pairs at 3.10 Å and all at 5.01 Å (0.9 μB on V)", "energy_meV_per_magnetic_atom": -41}, {"order": "parallel spins on Mn with V opposed (0.9 μB on V)", "energy_meV_per_magnetic_atom": 0}]}, "structure": {"origin_choice": 2, "cell": {"a": 3.096, "c": 8.715}, "sites": [["V", "2c", 0.25, 0.25, 0.0892], ["Mn", "2c", 0.25, 0.25, 0.7589], ["Al", "2c", 0.25, 0.25, 0.4068]], "relaxed_in": "r²SCAN", "starting_structure": "a calculated one from the Open Quantum Materials Database"}, "ground_state": {"method": "r²SCAN", "program": "our DFT code", "energy_above_hull_meV_per_atom": 135}, "repeats": [{"of": "relaxation and ground state", "report": ["VASP relaxed VMnAl again in r²SCAN, from our DFT code's structure but with its own starting spins, with VASP's own PAW files and energies of the elements. Our DFT code's values are in brackets.", "It has space group P4/nmm, with a = 3.093 Å (3.096 Å), c = 8.717 Å (8.715 Å), and no atom shifted by more than 0.003 Å within the cell.", "Formation energy: −0.220 eV per atom (−0.221).", "Volume: 13.90 Å³ per atom (13.92).", "Gap: 0.00 eV (0.00).", "Net moment: 0.00 μB per formula unit (0.00).", "Largest site moment: 2.93 μB (2.93).", "Magnetism: antiferromagnetic, with no net moment. Spins are opposed in all of the Mn–V pairs at 2.56 Å and in all of the V–V pairs at 2.68 Å. The spins form alternating (100) layers, 1.5 Å apart. The moments within atomic spheres, whose radii are about 0.4 of each atom's shortest bond and so grow with it, are V ±1.58, Mn ±2.93, Al ±0.05 μB.", "This is the lowest state found from 20 collinear starts (one more did not converge). On one structure close to the final one, rougher runs with fewer k-points give the states these energies in meV per V or Mn atom, by the share of pairs that are opposed: this order (all of Mn–V at 2.56 Å, all of V–V at 2.68 Å, none of Mn–Mn at 3.09 Å and all at 5.01 Å), −159; all of Mn–V at 2.56 Å, none of V–V at 2.68 Å, none of Mn–Mn at 3.09 Å and all at 5.01 Å (0.9 μB on V), −40; parallel on Mn with V opposed (0.9 μB on V), 0. With each relaxed and with the full k-points, this state lies 28 meV per V or Mn atom below the state without moments. The list leaves out further states, from +35 up."], "run_times": {"this_calculation": ["VASP, r²SCAN single point, 24 runs: from 93 s (6 atoms, 72 k-points, spin-polarised, light settings) to 3.0 h (12 atoms, 192 k-points, spin-polarised, light settings) on 4 vCPUs, summing to 9.0 h.", "VASP, r²SCAN single point, 4 runs (spin-polarised, light settings): from 11 min (12 atoms, 192 k-points) to 4.9 h (24 atoms, 108 k-points) on 16 vCPUs, summing to 6.9 h.", "The learned potential PET-OMat, finite-difference Hessian to precondition DFT's relaxation, 9 runs: from 7 s (12 atoms) to 17 s (6 atoms) on 4 vCPUs, summing to 97 s.", "VASP, r²SCAN relaxation, 8 runs: from 2.2 min (6 atoms, 588 k-points, 2 steps) to 2.2 h (12 atoms, 147 k-points, spin-polarised, 5 steps) on 16 vCPUs, summing to 7.6 h.", "VASP, r²SCAN relaxation, with its SCF unconverged, 2 runs (6 atoms, 256 k-points, spin-polarised): 44 to 47 min each on 16 vCPUs (AMD EPYC).", "VASP, check of an input that wasn't run, unfinished: 2 s on 16 vCPUs (AMD EPYC).", "VASP, r²SCAN single point with band energies (6 atoms, 588 k-points, bands at 149 k-points, spin-polarised): 4.8 min on 16 vCPUs (Intel Xeon).", "Together these used 295 vCPU-hours."]}}], "notes_on_the_results": {"notes": ["By their coarse meshes of k-points, the list's energies can be several meV off.", "Another structure of this formula, one from OQMD in space group I4mm, lies 104 meV per atom below the crystal.", "Spins are opposed in all of the Mn–V pairs at 2.56 Å and in all of the V–V pairs at 2.69 Å. The spins form alternating (100) layers, 1.5 Å apart.", "This is the lowest state found from 21 collinear starts. The list's distances and energies, per V or Mn atom, are from rougher runs with fewer k-points, on one structure close to the final one. With the two compared states relaxed and with the full k-points, this state lies 29 meV per V or Mn atom below the state without moments. The list leaves out further states, from +37 up."]}}